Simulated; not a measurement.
{"formula": "Rh2Ga5", "space_group": "C2/c", "property": "relaxed structure and formation energy", "method": {"name": "r²SCAN", "program": "dft", "known_error": "On alloys and other crystals with few anions or none in our tests, it missed measured formation enthalpies by 0.05 eV per atom and volumes by 1.5% on average. Its competing phases and elements may have used any of our builds. Put on one zero, their energies agreed within 0.13 meV per atom in nine of ten, but about one magnetic run in fifty ended in another state."}, "notes": ["A learned potential took the relaxation's first steps, and DFT finished it. No distortion of lower symmetry was looked for, except any that an order of spins or orbitals brings, so the crystal may be unstable against one.", "The hull is built from a list of measured and predicted phases of these elements, in the same method. Most of those were relaxed by a learned potential and then loosely by DFT, which in a few left the potential's cell as it was.", "In our tests the cohesive energies of 22 transition metals missed by 0.4 eV per atom on average, and a compound carries its elements' errors in proportion.", "The states at the Fermi level are averaged over about 0.1 eV.", "A label such as Ga1 counts that element's sites, in the structure's order.", "The formation energy is relative to fcc Rh and α-Ga."], "caution": "Some of these results are doubtful; see the notes after them.", "values": {"formation_energy_eV_per_atom": -0.492, "energy_above_hull_meV_per_atom": 12, "cohesive_energy_eV_per_atom": 4.07, "band_gap_eV": 0.0, "states_at_fermi_level_per_eV_per_atom": 0.21, "unenhanced_sommerfeld_coefficient_mJ_per_K2_per_mol_of_atoms": 0.5, "density_g_per_cm3": 8.29, "volume_Å3_per_atom": 15.86, "magnetic_order": "none", "dimensions_of_bonding": 3, "is_polar": false, "nearest_neighbours_Å": {"Rh–Ga": 2.46}, "neighbours": {"Rh": "9 Ga at 2.46 to 2.85 Å and 1 Rh at 3.09 Å", "Ga1": "4 Rh (2 at 2.46 and 2 at 2.60 Å) and 8 Ga at 2.71 to 2.99 Å", "Ga2": "4 Rh at 2.58 to 2.85 Å and 7 Ga at 2.71 to 2.99 Å", "Ga3": "3 Rh (1 at 2.47, 1 at 2.48 and 1 at 2.58 Å) and 6 Ga at 2.79 to 2.95 Å"}, "lowest_mixture_of_other_formulas": [{"formula": "RhGa3", "space_group": "Cmcm", "share_of_atoms": 0.571, "formation_energy_eV_per_atom": -0.449}, {"formula": "RhGa2", "space_group": "Pnma", "share_of_atoms": 0.429, "formation_energy_eV_per_atom": -0.578, "structure_is_from": "OQMD"}], "energy_above_that_mixture_meV_per_atom": 12}, "structure": {"cell": {"a": 13.062, "b": 4.752, "c": 7.368, "beta": 103.77}, "sites": [["Rh", "8f", 0.1079, 0.1451, 0.0719], ["Ga", "4e", 0, 0.834, 0.25], ["Ga", "8f", 0.0798, 0.3484, 0.4207], ["Ga", "8f", 0.2297, 0.0698, 0.8465]], "relaxed_in": "r²SCAN", "before_relaxation": {"source": "a calculated one from the Alexandria database", "space_group": "C2/c", "cell": {"a": 13.182, "b": 4.799, "c": 7.437, "beta": 103.36}, "sites": [["Rh", "8f", 0.1075, 0.1452, 0.0719], ["Ga", "4e", 0, 0.8303, 0.25], ["Ga", "8f", 0.0817, 0.3488, 0.4194], ["Ga", "8f", 0.23, 0.0686, 0.8458]]}}, "notes_on_the_results": {"notes": ["Learned potentials relaxed some other structures of this formula and put them higher, and DFT didn't calculate them, so one may still be lower. The nearest is in space group P6_3/mmc, and is estimated to lie about 20 meV per atom higher.", "The relaxed crystal is itself among the listed phases, one from Alexandria.", "No moments survive from a start with parallel spins.", "Its electrons could fill whole bands, but these overlap the next by at least 0.83 eV."]}, "run_times": {"relaxation_and_ground_state": ["The learned potential PET-MAD, first guess at the structure, which DFT may not use (14 atoms): 12 s on 4 vCPUs (Intel Xeon).", "r²SCAN single point, 2 runs (14 atoms): 18 s (160 k-points, light settings) and 24 s (50 k-points, spin-polarised) on 4 vCPUs (AMD EPYC).", "r²SCAN single point, 2 runs (14 atoms): 12 s (432 k-points) and 12 s (160 k-points, spin-polarised, light settings) on 16 vCPUs (AMD EPYC).", "r²SCAN relaxation (14 atoms, 192 k-points, 6 steps): 19 s on 16 vCPUs (AMD EPYC).", "r²SCAN single point with band energies, 3 runs (14 atoms, 192 k-points): from 10 s (bands at 25 k-points) to 28 s (bands at 282 k-points) on 16 vCPUs (AMD EPYC), summing to 51 s.", "Together these used 29 vCPU-minutes."]}}